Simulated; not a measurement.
{"formula": "SrAu4Al4", "space_group": "I4/m", "property": "optical response and colour of a metal", "method": {"name": "r²SCAN", "program": "dft", "known_error": "In our tests on 21 metals, its reflectance near 633 nm missed the measured one by 4 percentage points in the median, but by 19 to 28 in copper, TiN and AuAl₂, and in an earlier test by 38 in VN."}, "notes": ["The spectrum is that of independent particles, without local fields or spin–orbit coupling. The free electrons' damping isn't calculated, but taken as 0.1 eV. The transitions between bands are smeared by 0.1 eV, and their lifetimes, which would smooth peaks and dips, are left out.", "A reflectance is a flat surface's at normal incidence, and the colour is that of its mirror reflection in daylight. They and ε are means over polarisations. The film is free-standing and has that mean ε, and the sunlight is AM1.5G. The sphere is far smaller than the wavelength, and a value for a range is a mean over photon energy.", "r²SCAN puts the filled d bands of Au too high, so any transitions from them begin too low, in a true metal by some tenths of an eV.", "The lowest plasmon is taken as the first energy at which ε₁ rises through zero with an ε₂ under 2, or under 5 if that zero is sharp. The strongest peak of energy loss can lie far higher. Over 8 eV ε₁ often grazes zero, so the plasmon can be many eV wide, and another zero could have counted. Its energy hasn't been tested against measurement."], "values": {"unscreened_plasma_energy_of_free_electrons_eV": 3.34, "least_unscreened_plasma_energy_over_polarisations_eV": 3.2, "polarisation_of_plasmon_and_onset": "along c", "lowest_plasmon_eV": 10.85, "interband_onset_eV": null, "reflectance_percent": {"450 nm": 58, "550 nm": 59, "633 nm": 59, "650 nm": 58}, "permittivity_at_633_nm": {"ε1": 2.6, "ε2": 31}, "interband_ε2": {"0.5 eV": 24, "0.75 eV": 21, "1 eV": 26, "1.25 eV": 25, "1.5 eV": 26, "2 eV": 30, "3 eV": 14, "5 eV": 4.8}, "colour_CIELAB": {"L*": 81, "a*": 0, "b*": 1, "C*": 1}, "sunlight_absorbed_by_an_opaque_piece_percent": 44, "daylight_through_a_10_nm_film_percent": 17, "width_of_hyperbolic_range_eV": 0.0, "absorption_of_a_small_sphere_in_water_um2_per_um3": {"400 to 700 nm": 12, "700 to 1350 nm": 4.2}, "mean_interband_ε2_from_800_to_2500_nm": 24}, "structure": {"cell": {"a": 8.818, "c": 4.788}, "sites": [["Sr", "2a", 0, 0, 0], ["Au", "8h", 0.1902, 0.3256, 0], ["Al", "8h", 0.1119, 0.6085, 0]], "relaxed_in": "r²SCAN", "starting_structure": "a calculated one from the Alexandria database"}, "ground_state": {"method": "r²SCAN", "program": "dft", "energy_above_hull_meV_per_atom": 17, "magnetic_order": "none"}, "notes_on_the_results": {"notes": ["The free electrons' plasma energy is 3.34 eV (3.2 across c and 3.6 along c). The plasmon is given for light polarised along c, where the crystal conducts best. That polarisation's ε₁ first rises through zero at 0.66 eV, but with an ε₂ of 28 that is too damped to count as a plasmon. The lowest zero that is sharp, or has little loss, is the plasmon at 10.85 eV.", "Up to 8 eV, the mean ε₂ of the transitions between bands has a local peak of 31 at 1.9 eV. For light polarised along c, the ε₂ of the transitions between bands is already over 1 at 0.3 eV, the lowest energy that is looked at, so no onset is given. A clear window, in which it stays under 1 just above the plasmon, is looked for only where the plasmon lies under 5 eV.", "At 633 nm, by axis, ε is 8.1 + 28i across c and −8.5 + 36i along c. Depending on the polarisation, it reflects 56% across c and 67% along c, a contrast of 11 points.", "The absorption of a small sphere of it in water has no strong, clear peak between 0.5 and 5 eV, but rises to 109 μm² per μm³ by 5 eV. The sphere's plasmon needs ε₁ near −3.5 and a small ε₂.", "From 1.71 eV to 2.25 eV, ε₁ is negative for one polarisation and positive for another. But to count as hyperbolic it has to be larger in size than ε₂ in both, and no such range is 0.05 eV wide. Within that stretch it comes nearest at 1.98 eV, where ε is 7.0 + 28i across c and −9.1 + 35i along c."]}, "run_times": {"this_property": ["r²SCAN single point with independent-particle optics (9 atoms, 320 k-points, 80-point k-mesh for the optics, 109 bands, k·p interpolation between the k-points): 48 s on 4 vCPUs (AMD EPYC)."]}}